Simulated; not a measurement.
{"formula": "C9H21P", "space_group": "P-1", "property": "electric field gradients and quadrupole couplings", "method": {"name": "r²SCAN+rVV10", "program": "dft", "known_error": "In our tests on 74 crystals, 83 quadrupole couplings of various elements lay typically 10% from the measured ones, and within 25% four times in five, though small ones can be far off."}, "notes": ["The gradients are for atoms at rest. Vzz is the tensor's principal value of largest size. A coupling is the size of eQVzz/h, for the isotope's tabulated quadrupole moment Q (Stone, IAEA, INDC(NDS)-0833, 2021). A site's number counts its element's sites in the structure's order.", "Our tests had no ²H. Where water or a CH₃, NH₃ or NH₄ group turns, a measured coupling is an average, and can be far smaller.", "The remaining notes are on the crystal's structure and ground state.", "In a crystal of molecules, the gap in r²SCAN+rVV10 was typically 35 to 45% narrower than by G₀W₀ in our tests."], "caution": "Some of these results are doubtful; see the notes after them.", "values": {"sites": {"C1": {"Vzz_1e21_V_per_m2": 0.35, "asymmetry": 0.24}, "C2": {"Vzz_1e21_V_per_m2": -0.34, "asymmetry": 0.22}, "C3": {"Vzz_1e21_V_per_m2": -0.5, "asymmetry": 0.44}, "C4": {"Vzz_1e21_V_per_m2": 0.47, "asymmetry": 0.12}, "C5": {"Vzz_1e21_V_per_m2": 0.51, "asymmetry": 0.94}, "C6": {"Vzz_1e21_V_per_m2": 0.68, "asymmetry": 0.84}, "C7": {"Vzz_1e21_V_per_m2": 0.55, "asymmetry": 0.94}, "C8": {"Vzz_1e21_V_per_m2": 0.41, "asymmetry": 0.41}, "C9": {"Vzz_1e21_V_per_m2": 0.46, "asymmetry": 0.41}, "H1": {"Vzz_1e21_V_per_m2": 2.75, "asymmetry": 0.03, "Vzz_axis": "towards a neighbouring C", "isotope": "2H", "quadrupole_coupling_size_MHz": 0.19, "highest_NQR_line_MHz": 0.144}, "H2": {"Vzz_1e21_V_per_m2": 2.74, "asymmetry": 0.02, "Vzz_axis": "towards a neighbouring C", "isotope": "2H", "quadrupole_coupling_size_MHz": 0.189, "highest_NQR_line_MHz": 0.143}, "H3": {"Vzz_1e21_V_per_m2": 2.82, "asymmetry": 0.02, "Vzz_axis": "towards a neighbouring C", "isotope": "2H", "quadrupole_coupling_size_MHz": 0.195, "highest_NQR_line_MHz": 0.147}, "H4": {"Vzz_1e21_V_per_m2": 2.73, "asymmetry": 0.03, "Vzz_axis": "towards a neighbouring C", "isotope": "2H", "quadrupole_coupling_size_MHz": 0.189, "highest_NQR_line_MHz": 0.143}, "H5": {"Vzz_1e21_V_per_m2": 2.75, "asymmetry": 0.03, "Vzz_axis": "towards a neighbouring C", "isotope": "2H", "quadrupole_coupling_size_MHz": 0.19, "highest_NQR_line_MHz": 0.144}, "H6": {"Vzz_1e21_V_per_m2": 2.75, "asymmetry": 0.03, "Vzz_axis": "towards a neighbouring C", "isotope": "2H", "quadrupole_coupling_size_MHz": 0.19, "highest_NQR_line_MHz": 0.144}, "H7": {"Vzz_1e21_V_per_m2": 2.8, "asymmetry": 0.03, "Vzz_axis": "towards a neighbouring C", "isotope": "2H", "quadrupole_coupling_size_MHz": 0.193, "highest_NQR_line_MHz": 0.146}, "H8": {"Vzz_1e21_V_per_m2": 2.69, "asymmetry": 0.02, "Vzz_axis": "towards a neighbouring C", "isotope": "2H", "quadrupole_coupling_size_MHz": 0.186, "highest_NQR_line_MHz": 0.141}, "H9": {"Vzz_1e21_V_per_m2": 2.72, "asymmetry": 0.02, "Vzz_axis": "towards a neighbouring C", "isotope": "2H", "quadrupole_coupling_size_MHz": 0.188, "highest_NQR_line_MHz": 0.142}, "H10": {"Vzz_1e21_V_per_m2": 2.79, "asymmetry": 0.03, "Vzz_axis": "towards a neighbouring C", "isotope": "2H", "quadrupole_coupling_size_MHz": 0.193, "highest_NQR_line_MHz": 0.146}, "H11": {"Vzz_1e21_V_per_m2": 2.75, "asymmetry": 0.02, "Vzz_axis": "towards a neighbouring C", "isotope": "2H", "quadrupole_coupling_size_MHz": 0.19, "highest_NQR_line_MHz": 0.144}, "H12": {"Vzz_1e21_V_per_m2": 2.74, "asymmetry": 0.03, "Vzz_axis": "towards a neighbouring C", "isotope": "2H", "quadrupole_coupling_size_MHz": 0.19, "highest_NQR_line_MHz": 0.143}, "H13": {"Vzz_1e21_V_per_m2": 2.78, "asymmetry": 0.03, "Vzz_axis": "towards a neighbouring C", "isotope": "2H", "quadrupole_coupling_size_MHz": 0.192, "highest_NQR_line_MHz": 0.145}, "H14": {"Vzz_1e21_V_per_m2": 2.83, "asymmetry": 0.03, "Vzz_axis": "towards a neighbouring C", "isotope": "2H", "quadrupole_coupling_size_MHz": 0.195, "highest_NQR_line_MHz": 0.148}, "H15": {"Vzz_1e21_V_per_m2": 2.69, "asymmetry": 0.02, "Vzz_axis": "towards a neighbouring C", "isotope": "2H", "quadrupole_coupling_size_MHz": 0.186, "highest_NQR_line_MHz": 0.14}, "H16": {"Vzz_1e21_V_per_m2": 2.68, "asymmetry": 0.02, "Vzz_axis": "towards a neighbouring C", "isotope": "2H", "quadrupole_coupling_size_MHz": 0.185, "highest_NQR_line_MHz": 0.14}, "H17": {"Vzz_1e21_V_per_m2": 2.73, "asymmetry": 0.02, "Vzz_axis": "towards a neighbouring C", "isotope": "2H", "quadrupole_coupling_size_MHz": 0.189, "highest_NQR_line_MHz": 0.142}, "H18": {"Vzz_1e21_V_per_m2": 2.76, "asymmetry": 0.01, "Vzz_axis": "towards a neighbouring C", "isotope": "2H", "quadrupole_coupling_size_MHz": 0.191, "highest_NQR_line_MHz": 0.144}, "H19": {"Vzz_1e21_V_per_m2": 2.82, "asymmetry": 0.02, "Vzz_axis": "towards a neighbouring C", "isotope": "2H", "quadrupole_coupling_size_MHz": 0.195, "highest_NQR_line_MHz": 0.147}, "H20": {"Vzz_1e21_V_per_m2": 2.81, "asymmetry": 0.03, "Vzz_axis": "towards a neighbouring C", "isotope": "2H", "quadrupole_coupling_size_MHz": 0.194, "highest_NQR_line_MHz": 0.147}, "H21": {"Vzz_1e21_V_per_m2": 2.81, "asymmetry": 0.02, "Vzz_axis": "towards a neighbouring C", "isotope": "2H", "quadrupole_coupling_size_MHz": 0.194, "highest_NQR_line_MHz": 0.147}, "P": {"Vzz_1e21_V_per_m2": -12.3, "asymmetry": 0.06}}}, "structure": {"cell": {"a": 5.468, "b": 7.825, "c": 11.693, "alpha": 95.89, "beta": 94.71, "gamma": 93.36}, "sites": [["C", "2i", 0.0079, 0.0949, 0.2414], ["C", "2i", 0.0288, 0.5384, 0.7519], ["C", "2i", 0.2216, 0.3258, 0.4367], ["C", "2i", 0.2255, 0.3823, 0.9109], ["C", "2i", 0.2385, 0.5419, 0.8469], ["C", "2i", 0.2491, 0.1015, 0.1844], ["C", "2i", 0.2559, 0.1855, 0.517], ["C", "2i", 0.2821, 0.9336, 0.1106], ["C", "2i", 0.4727, 0.2291, 0.6078], ["H", "2i", -0.0003, -0.0153, 0.2921], ["H", "2i", 0.0269, 0.4191, 0.6936], ["H", "2i", 0.0557, 0.3728, 0.9535], ["H", "2i", 0.0864, 0.1637, 0.559], ["H", "2i", 0.1484, 0.9298, 0.8245], ["H", "2i", 0.1494, 0.4636, 0.2112], ["H", "2i", 0.1392, 0.9101, 0.0386], ["H", "2i", 0.2057, 0.4498, 0.4879], ["H", "2i", 0.2356, 0.6579, 0.9078], ["H", "2i", 0.228, 0.2658, 0.8509], ["H", "2i", 0.2549, 0.2079, 0.1305], ["H", "2i", 0.2826, 0.0634, 0.4665], ["H", "2i", 0.2698, 0.8238, 0.161], ["H", "2i", 0.3798, 0.3826, 0.9764], ["H", "2i", 0.3843, 0.3419, 0.389], ["H", "2i", 0.4041, 0.129, 0.2505], ["H", "2i", 0.4146, 0.5532, 0.8088], ["H", "2i", 0.3564, 0.7546, 0.4335], ["H", "2i", 0.4604, 0.9352, 0.0749], ["H", "2i", 0.4501, 0.3495, 0.661], ["H", "2i", 0.4913, 0.1272, 0.6645], ["P", "2i", 0.0636, 0.7163, 0.6607]], "relaxed_in": "r²SCAN+rVV10", "starting_structure": "a measured one from the Crystallography Open Database"}, "ground_state": {"method": "r²SCAN+rVV10", "program": "dft", "energy_above_hull_meV_per_atom": 45, "magnetic_order": "none"}, "notes_on_the_results": {"notes": ["Where the asymmetry is near 1, Vzz's sign and axis say little.", "The remaining notes are on the crystal's structure and ground state.", "Its volume ends 7% smaller than in the measured structure from which it began. The calculation leaves out thermal and zero-point expansion."]}, "run_times": {"this_property": ["r²SCAN+rVV10 single point with electric field gradients (62 atoms, 80 k-points): 9 s on 16 vCPUs (AMD EPYC)."]}}